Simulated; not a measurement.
{"formula": "TlB3O5", "space_group": "C2/c", "property": "orbital make-up of the electronic states", "method": {"name": "r²SCAN, with Löwdin's projections of the states", "program": "our DFT code", "known_error": "In our tests on 61 crystals, our DFT code and VASP agreed within 0.05 eV on a centre and 1 point on a share nine times in ten, but another choice of orbitals often changes a share by 10 to 60% of itself, and typically moves a centre by 0.1 eV, or by 0.3 for an early metal's d and 0.7 for a metal's p."}, "notes": ["Our DFT code projects the states on free atoms' orbitals, made orthogonal by Löwdin's method, and our own script averages over energy, so counts and shares are approximate.", "A shell's centre is the mean energy of the middle 80% of its filled states, over all its element's atoms, and its marks are the means around their 10% and 90% points. Its count includes its share of the bonds, so a formally empty shell has one too.", "What a shell has below the lowest energy that is counted, as in the 2s bands of N, O and F, is left out, so its count can be short.", "Energies are from the valence-band top, and states are counted down to −12 eV, or −17 for Tl 6s. A shell may have gaps between its marks, so its centre is a mean and needn't be a level. Weight in a distant band can pull a mark far out, and the centre too.", "The shares of the highest filled and the lowest empty state are means over any states that are degenerate with them. Those within 0.3 eV can differ, since a flatter band nearby can outweigh that state.", "The rest of the states lies in shells that aren't named, such as most elements' outer s, or in no orbital, as between the atoms.", "These states are calculated without spin–orbit coupling, which would split Tl 6p.", "The remaining notes are on the crystal's structure and ground state.", "The gap in r²SCAN is typically 20 to 30% too narrow, by our tests.", "With spin–orbit coupling a gap in r²SCAN is usually too narrow, so it needn't be nearer the real one than the gap without."], "values": {"filled_shells": {"Tl 6s": {"electrons_per_atom": 1.8, "centre_eV": -2.65, "lower_mark_eV": -5.5, "upper_mark_eV": -0.3}, "Tl 6p": {"electrons_per_atom": 0.6, "centre_eV": -3.03, "lower_mark_eV": -5.8, "upper_mark_eV": -1.1}, "B 2p": {"electrons_per_atom": 1.1, "centre_eV": -5.88, "lower_mark_eV": -8.5, "upper_mark_eV": -3.0}, "O 2p": {"electrons_per_atom": 4.9, "centre_eV": -3.79, "lower_mark_eV": -8.2, "upper_mark_eV": -1.1}}, "shares_within_0.3_eV_of_the_valence_band_top_percent": {"O 2p": 56, "Tl 6s": 39, "Tl 6p": 2, "B 2p": 1, "the rest": 3}, "shares_within_0.3_eV_of_the_conduction_band_bottom_percent": {"Tl 6p": 83, "O 2p": 8, "B 2p": 1, "Tl 6s": 1, "the rest": 6}, "shares_of_the_highest_filled_state_percent": {"O 2p": 57, "Tl 6s": 38, "B 2p": 1, "Tl 6p": 1, "the rest": 3}, "shares_of_the_lowest_empty_state_percent": {"Tl 6p": 83, "O 2p": 9, "B 2p": 1, "Tl 6s": 1, "the rest": 6}}, "structure": {"cell": {"a": 9.991, "b": 8.849, "c": 9.112, "beta": 103.28}, "sites": [["Tl", "8f", 0.0826, 0.1497, 0.4406], ["B", "8f", 0.0732, 0.462, 0.9333], ["B", "8f", 0.1793, 0.2524, 0.8198], ["B", "8f", 0.1997, 0.4893, 0.2343], ["O", "8f", 0.0788, 0.488, 0.0985], ["O", "8f", 0.0897, 0.3046, 0.9025], ["O", "8f", 0.1558, 0.4395, 0.3677], ["O", "8f", 0.1921, 0.1003, 0.8039], ["O", "8f", 0.2496, 0.3534, 0.7521]], "relaxed_in": "r²SCAN", "starting_structure": "a calculated one from the Materials Project"}, "ground_state": {"method": "r²SCAN", "program": "our DFT code", "energy_above_hull_meV_per_atom": 0, "magnetic_order": "none"}, "run_times": {"this_property": ["Our DFT code, r²SCAN single point with density of states (36 atoms, 48 k-points, 567-point k-mesh for the density of states): 60 s on 16 vCPUs (AMD EPYC)."]}}